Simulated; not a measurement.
{"formula": "RhSbBr6", "space_group": "C2", "property": "effective masses", "method": {"name": "r²SCAN+rVV10 without spin–orbit coupling or phonons, as the bare bands' conductivity masses, averaged over each edge's carriers at 300 K", "program": "The DFT code and BoltzTraP2 26.3.1", "known_error": "We have no test on the edges of a gap that may lie between d levels, whose masses depend strongly on the functional."}, "notes": ["The layers lie in the ab plane.", "A carrier's mass is the harmonic mean over directions.", "The distance to the next band is the least at one k-point, among the states within 0.1 eV of the edge.", "Spin–orbit coupling on its heavy atoms can change the masses markedly.", "Coordinates of k are in the reciprocal axes of the conventional cell."], "caution": "Some of these results are doubtful; see the notes after them.", "values": {"electron_mass_mₑ": 1.7, "electron_masses_by_direction_mₑ": {"at 8° from [101]": 0.78, "along b": 3.0, "at 7° from [10−1]": 5.3}, "electron_mass_within_layers_mₑ": 2.6, "electron_density_of_states_mass_mₑ": 2.2, "effective_density_of_conduction_states_at_300_K_per_cm3": 8.4e+19, "conduction_bottom_at": "zone-boundary point k = (0, 1, 0.5)", "distance_to_the_next_conduction_band_eV": 0.21, "hole_mass_mₑ": 1.9, "hole_masses_by_direction_mₑ": {"at 12° from [101]": 1.1, "along b": 2.4, "at 13° from [10−1]": 3.3}, "hole_mass_within_layers_mₑ": 1.9, "hole_density_of_states_mass_mₑ": 2.0, "effective_density_of_valence_states_at_300_K_per_cm3": 6.9e+19, "valence_top_at": "zone-boundary point k = (0, 0, 0.5)", "distance_to_the_next_valence_band_eV": 0.84}, "structure": {"cell": {"a": 6.695, "b": 11.628, "c": 6.531, "beta": 109.6}, "sites": [["Rh", "2a", 0, 0, 0], ["Sb", "2a", 0, 0.3328, 0], ["Br", "4c", 0.2252, 1.0026, 0.7632], ["Br", "4c", 0.2312, 0.1476, 0.248], ["Br", "4c", 0.2254, 0.8494, 0.2443]], "relaxed_in": "r²SCAN+rVV10", "starting_structure": "a calculated one from the Open Quantum Materials Database"}, "ground_state": {"method": "r²SCAN+rVV10", "program": "dft", "energy_above_hull_meV_per_atom": 39, "magnetic_order": "none"}, "notes_on_the_results": {"notes": ["The gap of these bands, 1.03 eV, is well under HSE06's with spin–orbit coupling, 1.81, but HSE06 can overstate the gaps of such compounds, so either may be the nearer.", "The remaining notes are on the crystal's structure and ground state.", "In our tests on compounds of Rh, Ir, Pd, Pt or Au with oxygen or a halogen, so narrow a gap in r²SCAN+rVV10 was typically 45 to 65% narrower than HSE06's, which may itself be too wide."]}, "run_times": {"this_property": ["r²SCAN+rVV10 single point with band energies, 5 runs (8 atoms, 36 k-points): from 10 s (bands at 76 k-points) to 20 s (bands at 320 k-points) on 16 vCPUs (Intel Xeon), summing to 80 s.", "BoltzTraP2, band interpolation and Boltzmann transport (8 atoms, 3 bands, 432 irreducible k-points): 6 s on 4 vCPUs (AMD EPYC).", "Together these used 22 vCPU-minutes."]}}